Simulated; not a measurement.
{"formula": "BaSrO2", "space_group": "R-3m", "property": "point defect", "of": {"defect": "Cl on O's site"}, "method": {"name": "HSE06 supercell at one k-point, with the atoms held where r²SCAN left them after a search in PBEsol, and corrected for its size", "program": "VASP 6.6.1, with our DFT code for the band gap and the permittivities, and pydefect 0.10.1 for the correction", "known_error": "Twenty donors' levels were 0.13 eV from measured ones on average, but the eight deeper than 0.1 eV were 0.3 off and the worst 1.2."}, "notes": ["Charges from +1 to −1 were calculated, in a supercell of 48 atoms whose images lie 10.0 Å apart. There, at one mean-value k-point, away from Γ, VASP relaxed ten defect structures with PBEsol, and then, with r²SCAN, the best at each charge that the defect held. A relaxation stops, often at its first step in the second functional, once it is predicted to gain under 4 meV more in the first or 8 meV in the second, and that gain is counted. One that runs out of steps may have up to 50 meV left. The size correction (after Kumagai and Oba) uses a static permittivity of 28 to 29 by axis.", "Only the nearest neighbours are listed, so longer bonds may be left out.", "The remaining notes are on the crystal's structure and ground state.", "The gap in r²SCAN is typically 20 to 30% too narrow, by our tests."], "caution": "Some of these results are doubtful; see the notes after them.", "structure": {"cell": {"a": 3.775, "c": 18.621}, "sites": [["Ba", "3a", 0, 0, 0], ["Sr", "3b", 0, 0, 0.5], ["O", "6c", 0, 0, 0.2448]], "relaxed_in": "r²SCAN", "starting_structure": "a calculated one from the Materials Project"}, "values": {"host_band_gap_eV": 4.0, "stable_charges": [1, 0], "transition_levels": [{"charges": "+1/0", "above_valence_band_eV": 4.0, "below_conduction_band_eV": 0.0, "kind": "shallow donor"}]}, "ground_state": {"method": "r²SCAN", "program": "our DFT code", "energy_above_hull_meV_per_atom": 23, "magnetic_order": "none"}, "notes_on_the_results": {"notes": ["VASP then ran HSE06 on two of the defect's structures and on the perfect cell, with the atoms held. Those are the states that were stable in r²SCAN or might become so, and the hybrid hasn't tested any other charge. The valence-band top is the perfect cell's highest level, moved by r²SCAN's step from its k-point to the true top, and the gap of 4.0 eV is HSE06's by our DFT code.", "As the Fermi level rises through the gap, the defect's charge goes from +1 to 0. (+1/0) is shallow: no deeper state of its electron was found, and a hydrogen-like model with a calculated band mass of 0.5 free-electron masses binds it by under 0.01 eV. No negative state was found to be stable in the gap.", "Counting from the valence-band top, the study from r²SCAN's energies, in the same gap, has (+1/0) shallow, under 0.01 eV from the conduction-band bottom by a hydrogen-like model.", "At a charge of +1, it has 3 Sr at 2.82 Å and 3 Ba at 3.01 Å, where O had 3 Sr at 2.62 Å and 3 Ba at 2.73 Å.", "In HSE06 some of the charge is in a band at a charge of 0, so that state is left out.", "At a charge of −1 the extra electrons spread widely from each of the search's usual starting structures that settled in PBEsol, whose conduction band lies too low. So four distorted starting structures were relaxed again at a k-point where that band lies 0.52 eV higher. None gave a settled structure with those electrons localised in the gap. A DX centre isn't ruled out.", "These further numbers aren't settled. A state at a charge of 0 isn't counted, since some of the charge is in a band. If it is counted, then by HSE06's own states, at +1 and 0, (+1/0) lies 0.03 eV inside the conduction band. The energy of so spread an electron depends on the cell. At its one k-point, the perfect crystal's lowest empty level lies 0.33 eV above the conduction-band bottom, and the electron gains up to 0.14 eV by exchange with itself.", "A shallow level's depth isn't the hybrid's own, since the model takes its mass and permittivity from the study in r²SCAN. HSE06 often makes so wide a gap too narrow, by a few tenths of an eV or, in the widest, by over 2 eV, so levels may lie further from one edge or both than is given, and one just inside the true gap may be missed.", "The remaining notes are on the crystal's structure and ground state.", "Learned potentials relaxed some other structures of this formula and put them higher, and DFT didn't calculate them, so one may still be lower."]}, "run_times": {"this_property": ["Our DFT code, r²SCAN single point (4 atoms, 108 k-points): 3 s on 4 vCPUs (Intel Xeon 6975P-C).", "Our DFT code, HSE06 single point (4 atoms, 64 k-points): 4 s on 16 vCPUs (AMD EPYC).", "Our DFT code, r²SCAN single point with band energies (4 atoms, 256 k-points, bands at 4 k-points): 4 s on 4 vCPUs (AMD EPYC 9R45).", "Our DFT code, r²SCAN DFPT Γ-point phonons, permittivity and Born charges with their ground state (4 atoms, 108 k-points, further k-points of its own for the field's response): 30 s on 4 vCPUs (Intel Xeon Platinum 8259CL).", "pydefect, finite-size charge corrections, 10 runs: 2 to 4 s each on 4 vCPUs, summing to 25 s.", "Its runs, timed or not, include those on the perfect crystal, and the semilocal search for the defect's structures."]}}